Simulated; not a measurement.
{"formula": "HfZr2Ir", "space_group": "I-42m", "property": "plasma frequency and Fermi velocity", "method": {"name": "r²SCAN", "program": "The DFT code and BoltzTraP2 26.3.1", "known_error": "In our tests on 28 metals, its plasma frequencies missed the measured ones by 13% in the median and were mostly too high, most of all in the magnets Fe and FeSn, at 1.7 and 2.6 times the measured."}, "notes": ["BoltzTraP2 interpolated the bands from 430 irreducible k-points. The sums over the Fermi surface are at 300 K, without spin–orbit coupling. The plasma frequency is Drude's, unscreened. All electrons are taken to have one mean free path λ, which isn't calculated. Correlations that make electrons heavier are left out.", "These are the figures of the magnetic order that is given, and can change much with that order."], "caution": "The crystal's structure or ground state is in some doubt; see the notes after the results.", "values": {"plasma_frequency_eV": 1.96, "rms_fermi_velocity_1e5_m_per_s": 1.75, "resistivity_times_mean_free_path_1e-16_ohm_m2": 24.3, "lowest_plasma_frequency_eV": 1.85, "highest_plasma_frequency_eV": 2.16, "resistivity_times_mean_free_path_along_best_axis_1e-16_ohm_m2": 20.5, "resistivity_times_mean_free_path_along_worst_axis_1e-16_ohm_m2": 26.8, "spin_polarisation_of_current_percent": 2}, "structure": {"cell": {"a": 10.735, "c": 5.716}, "sites": [["Hf", "8i", 0.2054, 0.2054, 0.2603], ["Zr", "8f", 0.3529, 0, 0], ["Zr", "8i", 0.096, 0.096, 0.7631], ["Ir", "8g", 0.2914, 0, 0.5]], "relaxed_in": "r²SCAN", "starting_structure": "a calculated one, made by putting other elements into a structure from the Materials Project or the Crystallography Open Database and relaxing it with the learned potential PET-OMat"}, "ground_state": {"method": "r²SCAN", "program": "dft", "energy_above_hull_meV_per_atom": 33, "magnetic_order": "ferromagnetic", "kind_of_order_is_decided_in_this_method": false}, "notes_on_the_results": {"notes": ["The plasma frequency is 1.85 eV in the ab plane and 2.16 along c, with a root mean square of 1.96.", "The resistivity times λ is 26.8 × 10⁻¹⁶ Ω m² in the ab plane and 20.5 along c, with a harmonic mean of 24.3.", "The mean plasma frequency is 1.40 eV for the majority spin and 1.37 eV for the minority spin, which add in squares. In these sums the two spins have 0.52 and 0.46 states per eV and atom, with root-mean-square velocities of 1.72 and 1.78 × 10⁵ m/s. With one relaxation time, the current's spin polarisation is 2%, in favour of the majority spin.", "The remaining notes are on the crystal's structure and ground state.", "The magnetic order is undecided, since the lowest states are too close to rank with confidence. DFT often gives a metal weak moments that the real one lacks, so this one's may not be real."]}, "run_times": {"this_property": ["r²SCAN single point with band energies, 7 runs (16 atoms, 320 k-points, spin-polarised): from 60 s (bands at 36 k-points) to 5.4 min (bands at 320 k-points) on 16 vCPUs, summing to 18 min.", "BoltzTraP2, band interpolation and Boltzmann transport, 4 runs (16 atoms, 24 bands): from 6 s (36 irreducible k-points) to 11 s (195 irreducible k-points) on 4 vCPUs, summing to 33 s.", "Together these used 4.9 vCPU-hours."]}}